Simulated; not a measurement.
{"formula": "C8H6N4O2", "space_group": "P2_1/c", "property": "Bader charges", "method": {"name": "r²SCAN+rVV10, with Bader's analysis of the density", "program": "our DFT code", "known_error": "In our tests on over 100 crystals, our DFT code's and VASP's mean charges of an element differed by 0.01 e in the median, and by about 0.3 e at most, in perchlorates, where our DFT code's match a calculation with all the electrons."}, "notes": ["Sites are numbered by element in the order of the structure's list, and are given only where an element's atoms differ by 0.05 e or more.", "A Bader charge is not an oxidation state: in a salt it's usually smaller, and in an alloy it also counts how the atoms share the space.", "Our own script averages the atoms' charges, and gives any maximum of the density on a bond between two like atoms of a non-metal or metalloid to those atoms.", "The remaining notes are on the crystal's structure and ground state.", "In a crystal of molecules, the gap in r²SCAN+rVV10 was typically 35 to 45% narrower than by G₀W₀ in our tests."], "caution": "The crystal's structure or ground state is in some doubt; see the notes after the results.", "values": {"mean_charges_e": {"C": 0.38, "H": 0.21, "O": -1.24, "N": -0.46}, "charges_of_unlike_sites_e": {"C1": -0.02, "C2": 0.01, "C3": 0.32, "C4": -0.02, "C5": 1.09, "C6": 0.02, "C7": -0.01, "C8": 1.69, "H1": 0.08, "H2": 0.09, "H3": 0.22, "H4": 0.1, "H5": 0.12, "H6": 0.65, "N1": -0.08, "N2": -0.06, "N3": -0.92, "N4": -0.79}, "mean_basin_volumes_Å3": {"C": 9.3, "H": 5.1, "O": 17.1, "N": 12.3}}, "structure": {"cell": {"a": 3.606, "b": 15.898, "c": 13.658, "beta": 105.13}, "sites": [["C", "4e", 0.0679, 0.0077, 0.3684], ["C", "4e", 0.0926, 0.5607, 0.8062], ["C", "4e", 0.0732, 0.0513, 0.7982], ["C", "4e", 0.107, 0.5825, 0.1711], ["C", "4e", 0.2035, 0.1972, 0.8704], ["C", "4e", 0.2457, 0.5236, 0.3383], ["C", "4e", 0.2603, 0.5911, 0.275], ["C", "4e", 0.3101, 0.6369, 0.8521], ["H", "4e", 0.1219, 0.6336, 0.1198], ["H", "4e", 0.1965, 0.0021, 0.4489], ["H", "4e", 0.2939, 0.2261, 0.809], ["H", "4e", 0.3708, 0.5282, 0.4192], ["H", "4e", 0.3949, 0.6493, 0.3074], ["H", "4e", 0.4419, 0.1873, 0.5195], ["O", "4e", 0.4076, 0.6932, 0.8033], ["O", "4e", 0.3993, 0.636, 0.9523], ["N", "4e", 0.003, 0.1018, 0.9593], ["N", "4e", 0.0742, 0.1698, 0.0116], ["N", "4e", 0.0823, 0.1175, 0.8692], ["N", "4e", 0.2004, 0.2304, 0.9584]], "relaxed_in": "r²SCAN+rVV10", "starting_structure": "a measured one from the Crystallography Open Database"}, "ground_state": {"method": "r²SCAN+rVV10", "program": "our DFT code", "energy_above_hull_meV_per_atom": 294, "magnetic_order": "none"}, "notes_on_the_results": {"notes": ["The remaining notes are on the crystal's structure and ground state.", "Its volume ends 7% smaller and its cell's a ends 6% shorter than in the measured structure from which it began. The calculation leaves out thermal and zero-point expansion."]}, "run_times": {"this_property": ["Our DFT code, r²SCAN+rVV10 single point with Bader charges (80 atoms, 56 k-points): 78 s on 16 vCPUs (Intel Xeon)."]}}